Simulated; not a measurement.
{"title": "A matched pair for the selective deposition of Mo: MoO₂Cl₂, with BuPO₃H₂ as the inhibitor, on H-terminated Si and on HfO₂", "precursor": "MoO₂Cl₂ [dichlorodioxomolybdenum]", "inhibitor": "BuPO₃H₂ [butylphosphonic acid]", "co-reactant": "H₂ [hydrogen]", "series": ["Selective deposition: MoO₂Cl₂ [dichlorodioxomolybdenum], after BuPO₃H₂ [butylphosphonic acid], on two surfaces. The first is each member in turn, and the second is amorphous HfO₂ with 6.7 OH per nm²", "Selective deposition: MoO₂Cl₂ [dichlorodioxomolybdenum], after each inhibitor, on two surfaces. The first is Si(100)-(2×1), with one H on each dimer atom, and the second is amorphous HfO₂ with 6.7 OH per nm²"], "method": "Plane-wave PAW DFT, on periodic slabs. Learned potentials quenched any glass and proposed the poses and paths, and r²SCAN+rVV10 refined the lowest, so it gives the structures, bond lengths and charges. The other functionals' energies are single points on those structures, with hybrids only where the slab has a gap. A lower pose or path may exist, and only a few sorts of first reaction were searched. On a layer those were up to three sorts at what is left of the surface, and one attack on the inhibitor.", "known_errors": "Such calculations failed our test of whether they predict a measured selectivity. A kinetic rule, which we fixed beforehand, turned their energies into a call of growth on one surface, on the other, or with no selectivity. It was right for 22 of 50 published cases (44%), where always saying “no selectivity” is right for 25. Of the 25 selective cases it got 6 and had 3 backwards, and it called 9 of the other 25 selective. Where all the functionals agreed it was right for 19 of 38. On 24 further cases it got 11, as does that same guess. This tests the slabs, the energies and that rule together, and says nothing of any one energy's accuracy. The simpler comparisons of rates that are given here weren't tested themselves, and neither they nor the methods' agreement should be read as a forecast of whether or where a film grows. Each surface is one small, ideal patch, which is taken to stay as it is. A rate is that of the most reactive site that was found, however scarce, so a face with few such sites can seem as reactive as one with many. Steps, grain boundaries, dirt, later reactions, the precursor's decomposition in the gas and the growth of nuclei are left out, so a ratio of first steps' rates isn't a film's selectivity. This method's transition states missed our check against measurements: r²SCAN+rVV10 put 18 of 19, mostly of small molecules on silicon and metals, lower against the gas than experiments do, and was off by 0.38 eV on average (76% of their mean size, or 3.7 decades in a rate at 250 °C), and rev-vdW-DF2 by 0.30 eV (59%). A second check judged r²SCAN+rVV10's mean errors by pass marks that we fixed beforehand. Its measurements are mostly of small molecules, and its desorptions mostly of weakly bound ones, near 200 K. The 55 free-energy barriers to desorption from metals were 22% off, mostly too high, which passes, but is no better than guessing one value for all (rev-vdW-DF2 was 30% off, mostly too low, and misses). Without Au and Ag r²SCAN+rVV10's error is 32%, which would miss. The 31 on bare oxides and graphite were 18% off, which passes (rev-vdW-DF2 was 29% off, and misses). The 20 prefactors of desorption were 1.5 decades off, mostly too high, which only just passes, but is no better than guessing one value for all. The 16 free-energy barriers to a first reaction on metals were 26% off, mostly too low, which misses (rev-vdW-DF2 was 26% off, mostly too low, and misses). The 14 free-energy barriers to a layer's decomposition on metals were 51% off, mostly too high, which misses, and is no better than guessing one value for all (rev-vdW-DF2 was 50% off, and misses). The worst was four times too high, in a perfect layer that left its fragments no free site, and 3 more layers gave no value. The 10 chances that a precursor reacts at a collision were 4.2 decades off, too high in 8, which misses, and is no better than guessing one value for all (rev-vdW-DF2 was 4.0 decades off, too high in 8, and misses). About half of those references are our estimates from the dose that saturates a face, whereas the calculation is for its best site. The 12 chances that H₂ or CH₄ reacts at a collision with a metal were 1.6 decades off, too high in 12, which passes (rev-vdW-DF2 was 1.0 decades off, too high in 10, and passes). The 43 full layers' densities were 27% off, which misses. On metals the outcome was right for 42 of 43 molecules that react on heating, and 18 of 27 that leave whole, which misses. Another 5 of its slowest cases hadn't ended. No rate was checked for a precursor of Mo, Ru or Hf, on a native oxide, or for any precursor on a layer. Our H-terminated Si(100) is taken to keep all its H, but a dimer's loss of H₂ costs only 2.2 eV on average in r²SCAN+rVV10. So a hot face has some bare dimers, whose reactions are left out, and can outweigh those that are given.", "definitions": "Energies are electronic ones, in eV, with no zero-point term. A binding energy, a top and a reaction energy count from the surface and the molecule apart, and are negative where they lie lower. A reaction's top is its highest saddle, or what stands in for one, and its products may lie higher still. Its barrier is that top above the whole molecule's bound state, as it's given. No barrier was searched between that state and the gas or a path's start, so the desorption barrier is taken as the binding's size. A reaction's values are those of the site where its path was followed, and its product may lie lower at another. A table of the fastest reaction's rates takes each method's own fastest at each temperature. But on a layer each reaction's way in from the gas was followed too, and gives the top where it's the harder step. A layer's loss counts from the intact layer, with any co-reactant apart. It's that of one of the better-held molecules, so a weaker one may go sooner, and the last ones later. A method that has no value for it is given r²SCAN+rVV10's in the fates. Those and the uptakes are a freshly dosed layer's, before any co-reactant. A star marks what is bound to the surface, and ·H a molecule or ligand that has taken up a hydrogen.", "rates": {"about": "Rates are by transition-state theory, from each named method's energies on r²SCAN+rVV10's structures, with a value for each temperature. The spread is the range of the methods' logarithms. rev-vdW-DF2 and optB88-vdW are close kin, so their agreement shows little. Gases are ideal, with their translation, rigid rotation, symmetry number and spin. Calculated vibrations are r²SCAN+rVV10's harmonic ones, of the whole molecule and of the surface's light atoms that it engages. A small imaginary one counts as real, and any under 50 cm⁻¹ is raised to that. Vibrations from the clean face are r²SCAN+rVV10's harmonic ones for the same sort of state without the inhibitor, so they leave out any entropy that crowding takes. Estimated vibrations come from a rule of ours, which turns a gas's rigid motions into soft vibrations and is fitted to calculated ones, so their prefactors are only typical ones. On 919 calculated states, most of them outside that fit, it misses the free energy's thermal part by 12% on average (about 13-fold in a rate at 280 °C), and by far more with bulky ligands, so it's shifted to match a like calculated state where there is one. Every site is taken to cover 0.2 nm², to match the calculated one, to ignore its neighbours and to trap each molecule that strikes it while it's empty. Desorption follows from that by detailed balance. “At once” marks a constant over kT/h, about 10¹³ s⁻¹, where this theory fails and no spread is given. A reaction's rate is how fast an unreacted site is converted for good, if that were its only reaction. A product can fall back until its by-product leaves, or until a further step uses it up, which is assumed to take a second. Only the time that a site spends unreacted is counted, unless a reaction's note says otherwise, so a rate can exceed that step's. A reaction with no barrier, whose product lies below the bound molecule, is taken straight from the gas, with no wait as that molecule, so its rate is an upper limit. A layer's group that leaves as a molecule counts as lost only once it's in the gas. The rate includes the wait for a molecule, so it can't exceed the collisions, and methods that all reach that limit may still differ on the barrier. Tunnelling, other conformers and a weakly bound molecule's free gliding are left out, so the spread isn't the whole error. These are single steps on an ideal face, and not rates of growth.", "celsius": [250, 400, 550], "pressures_Pa": {"precursor": 10, "inhibitor": 100, "co-reactant": 100}}, "surfaces": {"H-terminated Si": {"is": "Si(100)-(2×1), with one H on each dimer atom", "note": "This is the flat monohydride, whereas a wafer that was last cleaned in HF is rougher and richer in H.", "slab's_band_edges_from_the_vacuum_eV": {"r²SCAN+rVV10": {"highest_filled": -5.24, "lowest_empty": -3.56}, "HSE06-D3(BJ)": {"highest_filled": -5.49, "lowest_empty": -3.37}}}, "HfO₂": {"is": "amorphous HfO₂ with 6.7 OH per nm²", "note": "This is one patch of 1.2 nm² of one glass, whose sites differ from each other and from other patches'.", "slab's_band_edges_from_the_vacuum_eV": {"r²SCAN+rVV10": {"highest_filled": -5.69, "lowest_empty": -1.4}, "HSE06-D3(BJ)": {"highest_filled": -6.39, "lowest_empty": -1.07}}}}, "precursor_on_the_clean_surfaces": {"H-terminated Si": {"cell": "1.18 nm², 80 atoms before the gas, 2×2 k-points and 540 eV", "doubts": ["Some of these results are doubtful; see the notes after them."], "whole_molecule": {"held_by": "no bond or hydrogen bond, going by distances", "shortest_distances_Å": {"its Mo to the face's H": 2.64}, "binding_energy_eV": {"r²SCAN+rVV10": -0.44, "rev-vdW-DF2": -0.38, "optB88-vdW": -0.53, "HSE06-D3(BJ)": -0.64, "spread": "0.26 eV (59%)"}, "vibrations": "calculated", "desorption": {"log10_rate_constant_per_second": {"r²SCAN+rVV10": ["at once", "at once", "at once"], "rev-vdW-DF2": ["at once", "at once", "at once"], "optB88-vdW": [12.5, "at once", "at once"], "HSE06-D3(BJ)": [11.4, 12.5, 13.2]}}}, "fastest_reaction_by_r²SCAN+rVV10_at_400_C": {"equation": "Si–H* + MoO₂Cl₂ → Si–MoO₂Cl* + HCl, with one of its O inserted into a bond of the face", "doubts": ["Some of these results are doubtful; see the notes after them."], "sort": "exchange of its Cl with the face's Si–H", "lengths_at_its_top_Å": {"Si–H, parting": 1.5, "H–Cl, forming": 3.21, "Mo–Si, forming": 3.9}, "reaction_energy_with_the_by_product_in_the_gas_eV": {"r²SCAN+rVV10": 0.76, "rev-vdW-DF2": 0.9, "optB88-vdW": 0.81, "HSE06-D3(BJ)": 0.13, "spread": "0.77 eV (101%)"}, "desorption_barrier_of_the_by_product_eV": {"r²SCAN+rVV10": 0.55, "rev-vdW-DF2": 0.45, "optB88-vdW": 0.49, "HSE06-D3(BJ)": 0.54, "spread": "0.10 eV (18%)"}, "vibrations": "calculated and estimated", "log10_prefactor_per_second_at_400_C": 12.9, "notes_on_the_results": {"doubts": ["The total spin changes on its way, and that crossing wasn't calculated.", "Its saddle is very loose, or another motion's."]}}, "other_reactions": [{"equation": "Si–H* + MoO₂Cl₂ → Si–(MoO₂Cl₂·H)*", "r²SCAN+rVV10": {"reaction_energy_eV": -0.62}, "notes_on_the_results": {"doubts": ["At 400 °C its product mostly falls back."]}}, {"equation": "Si–H* + MoO₂Cl₂ → Si–Cl* + MoHO₂Cl", "r²SCAN+rVV10": {"reaction_energy_with_the_by_product_in_the_gas_eV": 0.55}}, {"equation": "MoO₂Cl₂ → MoOCl₂* + O*", "doubts": ["Some of these results are doubtful; see the notes after them."], "r²SCAN+rVV10": {"reaction_energy_eV": -1.03}, "notes_on_the_results": {"doubts": ["The total spin changes on its way, and that crossing wasn't calculated.", "Its reaction energy is that of a lower form of the product, to which no way was calculated."]}}, {"equation": "MoO₂Cl₂ → MoO₂Cl* + Cl*, opening one of the face's Si–Si bonds", "doubts": ["Some of these results are doubtful; see the notes after them."], "r²SCAN+rVV10": {"reaction_energy_eV": 0.0}, "notes_on_the_results": {"doubts": ["At 400 °C its product mostly falls back.", "Another proposed path, which might be lower, came to nothing in DFT.", "The total spin changes on its way, and that crossing wasn't calculated."]}}], "notes_on_the_results": {"doubts": ["The search for poses also met a reacted state (MoO₂Cl₂ → MoOCl₂(H)* + O*, with what it took from the face in brackets) at about -1.4 eV in r²SCAN+rVV10, below the bound molecule and every product on the surface that is given. No path to it is given, so the molecule may be held more firmly than these values and rates suggest."]}}, "HfO₂": {"cell": "1.19 nm², 105 atoms before the gas, 1×1 k-points and 540 eV", "doubts": ["Some of these results are doubtful; see the notes after them."], "whole_molecule": {"held_by": "2 bonds between its Mo and the face's O, 1 bond between its O and the face's Hf, 1 hydrogen bond between its Cl and the face's H and 1 hydrogen bond between its O and the face's H", "shortest_distances_Å": {"its Mo to the face's O": 2.07, "its O to the face's Hf": 2.21, "its Cl to the face's H": 2.14}, "its_most_stretched_bond": "Mo–Cl, by 9%", "bader_charge_of_the_bound_molecule_e": -0.22, "binding_energy_eV": {"r²SCAN+rVV10": -1.92, "rev-vdW-DF2": -1.5, "HSE06-D3(BJ)": -1.88, "ωB97M-V": -1.86}, "vibrations": "calculated", "desorption": {"log10_prefactor_per_second_at_400_C": 18.1, "log10_rate_constant_per_second": {"r²SCAN+rVV10": [0.8, 4.7, 7.1], "rev-vdW-DF2": [4.8, 7.8, 9.7], "optB88-vdW": [3.0, 6.4, 8.5], "HSE06-D3(BJ)": [1.3, 5.0, 7.4], "ωB97M-V": [1.4, 5.1, 7.5], "spread": [4.0, 3.1, 2.6]}}}, "fastest_reaction_by_r²SCAN+rVV10_at_400_C": {"equation": "O–H* + MoO₂Cl₂ → O–MoO₂Cl* + HCl", "doubts": ["Some of these results are doubtful; see the notes after them."], "sort": "exchange of its Cl with the face's O–H", "lengths_at_its_top_Å": {"O–H, parting": 1.37, "H–Cl, forming": 1.44, "Mo–O, forming": 1.89}, "reaction_energy_with_the_by_product_in_the_gas_eV": {"r²SCAN+rVV10": -1.02, "rev-vdW-DF2": -0.77, "optB88-vdW": -0.89, "HSE06-D3(BJ)": -1.1, "ωB97M-V": -1.01, "spread": "0.33 eV (32%)"}, "the_same_with_the_product_settled_to_a_lower_form_which_the_rates_do_not_use_eV": {"r²SCAN+rVV10": -1.22, "rev-vdW-DF2": -0.93, "optB88-vdW": -1.05, "HSE06-D3(BJ)": -1.31, "ωB97M-V": -1.21, "spread": "0.38 eV (31%)"}, "desorption_barrier_of_the_by_product_eV": {"r²SCAN+rVV10": 0.36, "rev-vdW-DF2": 0.33, "optB88-vdW": 0.36, "HSE06-D3(BJ)": 0.38, "ωB97M-V": 0.28, "spread": "0.10 eV (28%)"}, "vibrations": "calculated", "log10_prefactor_per_second_at_400_C": 12.4, "notes_on_the_results": {"doubts": ["An approximate top stands in for its transition state, so its rate is rough.", "Its top is a saddle that a separate search of ours found, and wasn't converged again here."]}}, "other_reactions": [{"equation": "MoO₂Cl₂ → MoO₂Cl* + Cl*", "doubts": ["Some of these results are doubtful; see the notes after them."], "r²SCAN+rVV10": {"reaction_energy_eV": -1.87}, "notes_on_the_results": {"doubts": ["At 400 °C its product mostly falls back.", "One of its bonds parts where no saddle was located, so its saddle is that of another stage.", "Its saddle is very loose, or another motion's."]}}, {"equation": "O–H* + MoO₂Cl₂ → O–MoOCl₂(OH)*", "doubts": ["Some of these results are doubtful; see the notes after them."], "r²SCAN+rVV10": {"reaction_energy_eV": -1.96}, "notes_on_the_results": {"doubts": ["At 400 °C its product mostly falls back.", "Its reaction energy is that of a lower form of the product, to which no way was calculated."]}}], "notes_on_the_results": {"doubts": ["D3's coefficients for Mo switch near these structures, by a step of about 0.09 eV for each such atom, so HSE06-D3(BJ)'s values are less sure."]}}}, "inhibitor_on_the_clean_surfaces": {"H-terminated Si": {"cell": "1.18 nm², 80 atoms before the gas, 2×2 k-points and 540 eV", "whole_molecule": {"held_by": "2 dihydrogen bonds between its H and the face's H", "binding_energy_eV": {"r²SCAN+rVV10": -0.67, "rev-vdW-DF2": -0.65, "optB88-vdW": -0.83, "HSE06-D3(BJ)": -0.8, "ωB97M-V": -0.8, "spread": "0.18 eV (27%)"}, "vibrations": "calculated", "desorption": {"log10_rate_constant_per_second": {"r²SCAN+rVV10": ["at once", "at once", "at once"], "rev-vdW-DF2": ["at once", "at once", "at once"], "optB88-vdW": [11.5, 13.0, "at once"], "HSE06-D3(BJ)": [11.8, "at once", "at once"], "ωB97M-V": [11.8, "at once", "at once"]}}}, "fastest_reaction_by_r²SCAN+rVV10_at_400_C": {"equation": "Si–H* + BuPO₃H₂ → Si–O₂P(OH)Bu* + H₂", "sort": "coupling of its O–H with the face's Si–H, which frees H₂", "lengths_at_its_top_Å": {"Si–H, parting": 1.73, "O–H, parting": 1.16, "H–H, forming": 1.07, "O–Si, forming": 1.77}, "the_same_with_the_product_settled_to_a_lower_form_which_the_rates_do_not_use_eV": {"r²SCAN+rVV10": -1.17, "rev-vdW-DF2": -1.15, "optB88-vdW": -1.36, "HSE06-D3(BJ)": -1.19, "ωB97M-V": -1.26, "spread": "0.21 eV (18%)"}, "vibrations": "calculated", "log10_prefactor_per_second_at_400_C": 11.7}, "other_reactions": [{"equation": "BuPO₃H₂ → O₂P(OH)Bu* + H*, by O–H scission, opening one of the face's Si–Si bonds", "doubts": ["Some of these results are doubtful; see the notes after them."], "notes_on_the_results": {"doubts": ["At 400 °C its product mostly falls back.", "Another proposed path, which might be lower, came to nothing in DFT."]}}]}, "HfO₂": {"cell": "1.19 nm², 105 atoms before the gas, 1×1 k-points and 540 eV", "whole_molecule": {"held_by": "1 bond between its O and the face's Hf and 2 hydrogen bonds between its H and the face's O", "shortest_distances_Å": {"its O to the face's Hf": 2.17, "its H to the face's O": 1.44}, "its_most_stretched_bond": "O–H, by 10%", "bader_charge_of_the_bound_molecule_e": -0.06, "binding_energy_eV": {"r²SCAN+rVV10": -2.2, "rev-vdW-DF2": -1.91, "optB88-vdW": -2.15, "HSE06-D3(BJ)": -2.32, "ωB97M-V": -2.15, "spread": "0.41 eV (19%)"}, "vibrations": "calculated", "desorption": {"log10_prefactor_per_second_at_400_C": 20.7, "log10_rate_constant_per_second": {"r²SCAN+rVV10": [-0.3, 4.4, 7.3], "rev-vdW-DF2": [2.5, 6.5, 9.1], "optB88-vdW": [0.1, 4.7, 7.6], "HSE06-D3(BJ)": [-1.5, 3.4, 6.6], "ωB97M-V": [0.2, 4.8, 7.6], "spread": [4.0, 3.1, 2.5]}}}, "fastest_reaction_by_r²SCAN+rVV10_at_400_C": {"equation": "OH* + BuPO₃H₂ → O₂P(OH)Bu* + H₂O", "doubts": ["Some of these results are doubtful; see the notes after them."], "sort": "condensation of its O–H with the face's O–H group", "lengths_at_its_top_Å": {"O–H, parting": 1.61, "H–O, forming": 0.99, "Hf–O, forming": 2.83}, "vibrations": "calculated and estimated", "log10_prefactor_per_second_at_400_C": 12.7, "notes_on_the_results": {"doubts": ["Another proposed path, which might be lower, came to nothing in DFT.", "One of its bonds parts where no saddle was located, so its saddle is that of another stage."]}}, "other_reactions": [{"equation": "BuPO₃H₂ → PC₄H₁₀O₃* + H*", "notes_on_the_results": {"doubts": ["No barrier was found.", "At 400 °C its product mostly falls back."]}}, {"equation": "BuPO₃H₂ → O₂P(OH)Bu* + H*, by O–H scission", "doubts": ["Some of these results are doubtful; see the notes after them."], "notes_on_the_results": {"doubts": ["At 400 °C its product mostly falls back.", "Another proposed path, which might be lower, came to nothing in DFT."]}}]}}, "inhibitor_layers": {"H-terminated Si": {"form": "a layer of PC₄H₁₀O₃ from BuPO₃H₂, held by O–Si bonds, in place of some of the face's H (BuPO₃H₂ + H* → PC₄H₁₀O₃* + H₂)", "molecules_in_the_cell": 6, "molecules_per_nm2": 5.1, "height_Å": 8.5, "bonds_to_the_face": {"O–Si": {"for_each_molecule": 1.0, "mean_Å": 1.68}}, "share_of_the_face_hidden_from_above": 1.0, "widest_opening_from_above_Å": 0.1, "widest_opening_with_one_missing_Å": 1.3, "energy_of_adding_the_first_eV": {"r²SCAN+rVV10": -1.17, "rev-vdW-DF2": -1.15, "optB88-vdW": -1.36, "HSE06-D3(BJ)": -1.19, "ωB97M-V": -1.27, "spread": "0.21 eV (18%)"}, "loss_by_H₂": {"equation": "C₄H₁₀O₃P* + H₂ → BuPO₃H₂ + H*", "doubts": ["An estimate of a top's vibrations is raised by 0.15 eV at 500 K, which is the median excess of the calculated ones in like losses.", "Some of these results are doubtful; see the notes after them."], "reaction_energy_with_the_by_product_in_the_gas_eV": {"r²SCAN+rVV10": 1.71, "rev-vdW-DF2": 1.44, "optB88-vdW": 1.76, "HSE06-D3(BJ)": 1.61, "ωB97M-V": 1.67, "spread": "0.32 eV (19%)"}, "vibrations": "calculated and estimated", "notes_on_the_results": {"doubts": ["A constrained structure stands in for its transition state, so its rate is rough."]}}, "notes_on_the_results": {"doubts": ["By r²SCAN+rVV10 this form wouldn't be taken up in 100 s at 100 Pa and then stay for a second, between 100 and 300 °C, so the layer may not form."]}}, "HfO₂": {"form": "a layer of PC₄H₁₀O₃ from BuPO₃H₂, held by O–Hf bonds, in place of some of the face's OH (BuPO₃H₂ + OH* → PC₄H₁₀O₃* + H₂O)", "doubts": ["Some of these results are doubtful; see the notes after them."], "molecules_in_the_cell": 4, "height_Å": 5.4, "bonds_to_the_face": {"O–Hf": {"for_each_molecule": 2.0, "mean_Å": 2.19}}, "hydrogen_bonds": {"the face's O–H to its O": {"for_each_molecule": 0.5, "mean_Å": 2.08}, "its O–H to the face's O": {"for_each_molecule": 0.5, "mean_Å": 1.73}}, "share_of_the_face_hidden_from_above": 0.93, "widest_opening_from_above_Å": 1.6, "face's_protons_left_in_the_cell": {"O–H": 4}, "energy_of_adding_the_first_eV": {"r²SCAN+rVV10": -2.15, "rev-vdW-DF2": -1.81, "optB88-vdW": -2.03, "HSE06-D3(BJ)": -2.25, "ωB97M-V": -2.28, "spread": "0.47 eV (22%)"}, "loss_by_heat": {"equation": "C₄H₁₀O₃P* + H* → BuPO₃H₂", "doubts": ["Some of these results are doubtful; see the notes after them."], "note": "In r²SCAN+rVV10 its top is crossed far faster than this, and the rate is set by the escape of what leaves.", "reaction_energy_with_the_by_product_in_the_gas_eV": {"r²SCAN+rVV10": 4.0, "rev-vdW-DF2": 3.52, "optB88-vdW": 3.91, "HSE06-D3(BJ)": 4.0, "ωB97M-V": 4.18, "spread": "0.66 eV (16%)"}, "vibrations": "calculated and estimated", "notes_on_the_results": {"doubts": ["Its top has no imaginary vibration among the atoms that were moved, so it's very flat, or needs more of the face to move.", "The layer is crowded, in that its weakest molecule gains up to 0.8 eV less than a lone one in r²SCAN+rVV10. Any one molecule's loss can relieve that, so a fast loss may only thin the layer."]}}, "loss_by_H₂": {"equation": "C₄H₁₀O₃P* + H₂ → BuPO₃H₂ + H*", "doubts": ["Some of these results are doubtful; see the notes after them."], "reaction_energy_with_the_by_product_in_the_gas_eV": {"r²SCAN+rVV10": 3.77, "rev-vdW-DF2": 3.45, "optB88-vdW": 3.79, "HSE06-D3(BJ)": 3.72, "ωB97M-V": 3.8, "spread": "0.35 eV (9%)"}, "vibrations": "calculated", "notes_on_the_results": {"doubts": ["The layer is crowded, in that its weakest molecule gains up to 0.8 eV less than a lone one in r²SCAN+rVV10. Any one molecule's loss can relieve that, so a fast loss may only thin the layer."]}}, "notes_on_the_results": {"doubts": ["A proton moved as the first molecule relaxed, so that its energy is that of PC₄H₉O₃, and not quite its equation's.", "Its first molecule's energy is -2.15 eV in r²SCAN+rVV10, where the separate calculation of its reactions on the clean face gave -1.65, at another site or in another pose or cell."]}}}, "precursor_on_a_full_layer": {"H-terminated Si": {"note": "These take the layer as given, though r²SCAN+rVV10 doesn't show it to stay at 250 or 400 or 550 °C.", "cell": "1.18 nm², with 182 atoms in the slab and its layer, 2×2 k-points and a cutoff of 540 eV", "not_searched": ["The clean face's reaction MoO₂Cl₂ → MoO₂Cl* + Cl*, opening one of the face's Si–Si bonds wasn't searched here.", "The clean face's reaction MoO₂Cl₂ → MoOCl₂* + O* wasn't searched here.", "The clean face's reaction Si–H* + MoO₂Cl₂ → Si–(MoO₂Cl₂·H)* wasn't searched here."], "whole_molecule": {"held_by": "no bond or hydrogen bond, going by distances", "shortest_distances_Å": {"its Mo to an inhibitor's H": 3.12}, "binding_energy_eV": {"r²SCAN+rVV10": -0.35, "rev-vdW-DF2": -0.28, "optB88-vdW": -0.45, "HSE06-D3(BJ)": -0.39, "spread": "0.17 eV (49%)"}, "vibrations": "estimated", "desorption": {"log10_rate_constant_per_second": {"r²SCAN+rVV10": ["at once", "at once", "at once"], "rev-vdW-DF2": ["at once", "at once", "at once"], "optB88-vdW": [12.4, "at once", "at once"], "HSE06-D3(BJ)": [13.0, "at once", "at once"]}}}}, "HfO₂": {"cell": "1.19 nm², with 169 atoms in the slab and its layer, 1×1 k-points and a cutoff of 540 eV", "doubts": ["Some of these results are doubtful; see the notes after them."], "not_searched": ["The clean face's reaction O–H* + MoO₂Cl₂ → O–MoOCl₂(OH)* wasn't searched here."], "whole_molecule": {"held_by": "bonding of its Mo to an inhibitor's O and hydrogen bonding of its O to an inhibitor's H", "shortest_distances_Å": {"its O to an inhibitor's H": 2.0, "its Mo to an inhibitor's O": 2.16}, "height_of_its_Mo_above_the_undisturbed_layer's_highest_heavy_atom_Å": -1.2, "bader_charge_of_the_bound_molecule_e": -0.13, "binding_energy_eV": {"r²SCAN+rVV10": -0.76, "rev-vdW-DF2": -0.51, "optB88-vdW": -0.77, "HSE06-D3(BJ)": -0.82, "ωB97M-V": -0.84, "spread": "0.33 eV (43%)"}, "vibrations": "estimated", "desorption": {"log10_prefactor_per_second_at_400_C": 17.8, "log10_rate_constant_per_second": {"r²SCAN+rVV10": [11.2, 12.7, "at once"], "rev-vdW-DF2": ["at once", "at once", "at once"], "optB88-vdW": [11.1, 12.6, "at once"], "HSE06-D3(BJ)": [10.7, 12.3, "at once"], "ωB97M-V": [10.5, 12.1, 13.2]}}}, "fastest_reaction_by_r²SCAN+rVV10_at_400_C": {"equation": "[C₄H₉O₃P]H* + MoO₂Cl₂ → [C₄H₉O₃P]MoO₂Cl* + HCl, where the inhibitor's group is in square brackets", "doubts": ["Some of these results are doubtful; see the notes after them."], "sort": "an attack at the inhibitor's own O–H", "lengths_at_its_top_Å": {"O–H, parting": 1.25, "H–Cl, forming": 1.52, "Mo–O, forming": 2.15}, "reaction_energy_with_the_by_product_in_the_gas_eV": {"r²SCAN+rVV10": -0.01, "rev-vdW-DF2": 0.14, "optB88-vdW": -0.05, "HSE06-D3(BJ)": -0.13, "ωB97M-V": -0.23, "spread": "0.37 eV"}, "desorption_barrier_of_the_by_product_eV": {"r²SCAN+rVV10": 0.31, "rev-vdW-DF2": 0.29, "optB88-vdW": 0.34, "HSE06-D3(BJ)": 0.31, "ωB97M-V": 0.26, "spread": "0.08 eV (26%)"}, "vibrations": "calculated and estimated", "log10_prefactor_per_second_at_400_C": 13.3, "notes_on_the_results": {"doubts": ["Its saddle wasn't followed down to the reactants and the products."]}}, "other_reactions": [{"equation": "O–H* + MoO₂Cl₂ → O–MoO₂Cl* + HCl"}, {"equation": "MoO₂Cl₂ → MoO₂Cl* + Cl*", "doubts": ["Some of these results are doubtful; see the notes after them."], "notes_on_the_results": {"doubts": ["At 400 °C its product mostly falls back.", "Its saddle wasn't followed down to the reactants and the products.", "Other bonds changed too, or an inhibitor was pushed up, and the energies include that."]}}], "notes_on_the_results": {"doubts": ["A proton of the surface has already moved in the bound state, from which no path was searched, so a barrier from it is an upper limit, and a rate that waits on it a lower one.", "The search met a form of the layer that lies 0.42 eV below the one that it was given, and its energies count from that.", "Other bonds changed too, or an inhibitor was pushed up, and the energies include that.", "D3's coefficients for Mo switch near these structures, by a step of about 0.13 eV for each such atom, so HSE06-D3(BJ)'s values are less sure."]}}}, "precursor_on_a_layer_with_one_molecule_missing": {"H-terminated Si": {"note": "These take the layer as given, though r²SCAN+rVV10 doesn't show it to stay at 250 or 400 or 550 °C.", "cell": "1.18 nm², with 165 atoms in the slab and its layer, 2×2 k-points and a cutoff of 540 eV", "doubts": ["Some of these results are doubtful; see the notes after them."], "not_searched": ["The clean face's reaction MoO₂Cl₂ → MoO₂Cl* + Cl*, opening one of the face's Si–Si bonds wasn't searched here.", "The clean face's reaction MoO₂Cl₂ → MoOCl₂* + O* wasn't searched here.", "The clean face's reaction Si–H* + MoO₂Cl₂ → Si–(MoO₂Cl₂·H)* wasn't searched here.", "The products of an attack at the inhibitor's own O–H, with the precursor bonding to that group's free O didn't keep their bonds as DFT relaxed them."], "whole_molecule": {"held_by": "bonding of its Mo to an inhibitor's O", "shortest_distances_Å": {"its Mo to an inhibitor's O": 2.16}, "height_of_its_Mo_above_the_undisturbed_layer's_highest_heavy_atom_Å": -1.9, "binding_energy_eV": {"r²SCAN+rVV10": -0.95, "rev-vdW-DF2": -0.7, "optB88-vdW": -0.98, "HSE06-D3(BJ)": -0.97, "spread": "0.28 eV (29%)"}, "vibrations": "estimated", "desorption": {"log10_prefactor_per_second_at_400_C": 17.4, "log10_rate_constant_per_second": {"r²SCAN+rVV10": [9.3, 11.1, 12.3], "rev-vdW-DF2": [11.7, 13.0, "at once"], "optB88-vdW": [9.0, 10.9, 12.1], "HSE06-D3(BJ)": [9.1, 11.0, 12.1], "spread": [2.7, null]}}}, "notes_on_the_results": {"doubts": ["A proton of the surface has already moved in the bound state, from which no path was searched, so a barrier from it is an upper limit, and a rate that waits on it a lower one.", "Other bonds changed too, or an inhibitor was pushed up, and the energies include that.", "D3's coefficients for Mo switch near these structures, by a step of about 0.15 eV for each such atom, so HSE06-D3(BJ)'s values are less sure."]}}, "HfO₂": {"cell": "1.19 nm², with 153 atoms in the slab and its layer, 1×1 k-points and a cutoff of 540 eV", "doubts": ["Some of these results are doubtful; see the notes after them."], "not_searched": ["The clean face's reaction O–H* + MoO₂Cl₂ → O–MoOCl₂(OH)* wasn't searched here."], "whole_molecule": {"held_by": "bonding of its Mo to an inhibitor's O, bonding of its Mo to the face's O and hydrogen bonding of its Cl to an inhibitor's H", "shortest_distances_Å": {"its Cl to an inhibitor's H": 2.14, "its Mo to the face's O": 2.49, "its Mo to an inhibitor's O": 2.18}, "height_of_its_Mo_above_the_undisturbed_layer's_highest_heavy_atom_Å": -2.3, "bader_charge_of_the_bound_molecule_e": -0.11, "binding_energy_eV": {"r²SCAN+rVV10": -1.1, "rev-vdW-DF2": -0.83, "optB88-vdW": -1.07, "HSE06-D3(BJ)": -1.26, "spread": "0.43 eV (39%)"}, "vibrations": "estimated", "desorption": {"log10_prefactor_per_second_at_400_C": 18.1, "log10_rate_constant_per_second": {"r²SCAN+rVV10": [8.1, 10.4, 11.8], "rev-vdW-DF2": [10.8, 12.4, "at once"], "optB88-vdW": [8.4, 10.6, 12.0], "HSE06-D3(BJ)": [6.6, 9.2, 10.8], "spread": [3.2, null]}}}, "fastest_reaction_by_r²SCAN+rVV10_at_400_C": {"equation": "O–H* + MoO₂Cl₂ → O–MoO₂Cl* + HCl", "sort": "exchange of its Cl with the face's O–H", "lengths_at_its_top_Å": {"O–H, parting": 1.49, "H–Cl, forming": 1.4, "Mo–O, forming": 2.02}, "reaction_energy_with_the_by_product_in_the_gas_eV": {"r²SCAN+rVV10": -0.47, "rev-vdW-DF2": -0.29, "optB88-vdW": -0.45, "HSE06-D3(BJ)": -0.63, "spread": "0.34 eV (72%)"}, "desorption_barrier_of_the_by_product_eV": "The products lie under 0.1 eV higher apart than where the path ended, which may be a strained state.", "vibrations": "calculated and from the clean face and estimated", "log10_prefactor_per_second_at_400_C": 13.2}, "other_reactions": [{"equation": "MoO₂Cl₂ → MoO₂Cl* + Cl*", "r²SCAN+rVV10": {"reaction_energy_eV": -1.14}, "notes_on_the_results": {"doubts": ["At 400 °C its product mostly falls back."]}}, {"equation": "[C₄H₉O₃P]H* + MoO₂Cl₂ → [C₄H₉O₃P]MoOCl₂(OH)*, where the inhibitor's group is in square brackets", "r²SCAN+rVV10": {"reaction_energy_eV": -0.92}, "notes_on_the_results": {"doubts": ["At 400 °C its product mostly falls back."]}}], "notes_on_the_results": {"doubts": ["D3's coefficients for Mo switch near these structures, by a step of about 0.11 eV for each such atom, so HSE06-D3(BJ)'s values are less sure."]}}}, "comparison": {"about": "These are calculated steps on ideal slabs, and no forecast of whether or where a film grows, even where the methods agree. A rule that we built on such steps called 22 of 50 published cases of selective deposition rightly (44%), where always saying “no selectivity” gets 25. What follows comes from the same states as the rates above. The precursor's uptake is how often an empty site gains it for at least a second. Where the bound molecule stays that long, every collision is assumed to count, less any that a calculated saddle before that state turns back. Otherwise it's the collisions times the chance of its likeliest reaction that leaves its central atom there. It has a range where a product can fall back or carry that atom off, or where the whole molecule, if it ignored its neighbours, would fill most sites but leaves within a second, as the further step that uses that state up takes a second or no time. Where r²SCAN+rVV10 has a by-product leave within that second, its calculated exit is the further step, and gives no range. By our own criterion the inhibitor stays where a lone molecule takes the layer's form within 100 s at 100 Pa, and then can't return to the gas within a second. A form that loses an H to a metal, or an acidic one to a bare metallic nitride's N or a metal's adsorbed O (whose hop to the metal is assumed), stays instead unless it's over 0.2 eV uphill in free energy, with that H adsorbed or gone as H₂ at 0.1 Pa, and always where we lack the H's energy. The layer is then taken to be complete, unless heat removes one of its molecules, or takes one over the top of a scission on a metal (other than a β hydrogen's), within a second, which may only thin it, and the precursor then has no rate. Nor has it where a form that wouldn't last crosses such a top, or loses one of two fragments other than H, sooner than it returns to the gas. Otherwise, where no form stays the surface is taken to be clean, though a few molecules may still break there, and where only another form does, whose layer wasn't calculated, the precursor has no rate. A layer is full by our own cut-off on what a further molecule gains, and a missing molecule's site is as it was before the inhibitor came. Further bonds, cross-links and reactions of a molecule's leftover ligands are left out, and only a few sorts of loss were searched. A form that has given off a by-product is assumed not to return, though on a hydroxylated oxide it might, by taking a neighbouring OH's proton.", "the_inhibitor's_fate": {"H-terminated Si": {"note": "These leave out its decomposition, which has no calculated rate.", "r²SCAN+rVV10": ["reacts too slowly to stay", "reacts too slowly to stay", "reacts too slowly to stay"], "rev-vdW-DF2": ["reacts too slowly to stay", "reacts too slowly to stay", "reacts too slowly to stay"], "optB88-vdW": ["stays", "stays", "stays"], "HSE06-D3(BJ)": ["reacts too slowly to stay", "reacts too slowly to stay", "reacts too slowly to stay"], "ωB97M-V": ["reacts too slowly to stay", "reacts too slowly to stay", "reacts too slowly to stay"]}, "HfO₂": {"r²SCAN+rVV10": ["stays", "stays", "stays"], "rev-vdW-DF2": ["stays", "stays", "stays"], "optB88-vdW": ["stays", "stays", "stays"], "HSE06-D3(BJ)": ["stays", "stays", "stays"], "ωB97M-V": ["stays", "stays", "stays"]}}, "log10_of_the_precursor's_uptake_on_H-terminated Si_over_that_on_HfO₂": {"without the inhibitor": {"r²SCAN+rVV10": ["-10.8 to -7.9", "-9.2 to -7.1", "-8.1 to -6.5"], "rev-vdW-DF2": ["-11.4 to -7.9", "-9.7 to -7.1", "-8.4 to -6.5"], "optB88-vdW": ["-10.2 to -7.0", "-8.7 to -6.4", "-7.7 to -6.0"], "HSE06-D3(BJ)": ["-8.7 to -6.0", "-7.6 to -5.7", "-6.8 to -5.4"], "spread": [2.7, 1.6]}}, "at_400_C": {"the inhibitor": "By r²SCAN+rVV10, on H-terminated Si the inhibitor reacts too slowly to stay, and on HfO₂ it stays. On H-terminated Si the inhibitor would react in about 10^2.6 s, so a longer dose or a slightly lower barrier would leave some of it. On HfO₂ one more molecule would still lower the free energy, by up to 0.7 eV, so a real layer may be denser, and may block better. By optB88-vdW, on H-terminated Si it stays.", "without the inhibitor": "By r²SCAN+rVV10, on H-terminated Si the precursor is taken up by reacting (Si–H* + MoO₂Cl₂ → Si–MoO₂Cl* + HCl, with one of its O inserted into a bond of the face), at about 10^-5 s⁻¹, or at about 10^-3 s⁻¹ if the product of another path (Si–H* + MoO₂Cl₂ → Si–(MoO₂Cl₂·H)*), which can fall back, is used up at once. On H-terminated Si that reaction may have an easier way than the one that is given, so the rate may be too low. On H-terminated Si every H is taken to stay, but some may leave as H₂ at this temperature, and the uptake at the freed atoms, which is left out, could be far faster and so overturn any lead of the other face's. On H-terminated Si a reaction whose path wasn't found could be faster. On HfO₂ the precursor is taken up by reacting (O–H* + MoO₂Cl₂ → O–MoO₂Cl* + HCl), at very roughly 10^4 s⁻¹. On HfO₂ the top is approximate, so the rate is rough. Its calculated uptake is at least tenfold faster on HfO₂ by all 4 methods."}}}